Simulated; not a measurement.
{"formula": "V5Zn", "space_group": "Cmmm", "property": "orbital make-up of the electronic states", "method": {"name": "r²SCAN, with Löwdin's projections of the states", "program": "our DFT code", "known_error": "In our tests on 61 crystals, our DFT code and VASP agreed within 0.05 eV on a centre and 1 point on a share nine times in ten, but another choice of orbitals often changes a share by 10 to 60% of itself, and typically moves a centre by 0.1 eV, or by 0.3 for an early metal's d and 0.7 for a metal's p."}, "notes": ["Our DFT code projects the states on free atoms' orbitals, made orthogonal by Löwdin's method, and our own script averages over energy, so counts and shares are approximate.", "A shell's centre is the mean energy of the middle 80% of its filled states, over all its element's atoms, and its marks are the means around their 10% and 90% points. Its count includes its share of the bonds, so a formally empty shell has one too.", "In our tests against measurement (in arXiv:1505.05245 and arXiv:2007.11150), r²SCAN put the d states of Zn and Cd 1.6 to 3.2 eV too high.", "Energies are from the Fermi level, and states are counted down to −17 eV. A shell may have gaps between its marks, so its centre is a mean and needn't be a level. Weight in a distant band can pull a mark far out, and the centre too.", "Densities of states are of both spins, and are converged to about 5%, except beside narrow peaks and in dips. Those at the Fermi level are averaged over about 0.1 eV, so beside a steep edge they take in its tail.", "The rest of the states lies in shells that aren't named, such as most elements' outer s, or in no orbital, as between the atoms. Most metals' empty p shells aren't projected on, so their neighbours' counts and shares take in part of that weight."], "structure": {"cell": {"a": 3.071, "b": 4.003, "c": 12.988}, "sites": [["V", "2a", 0, 0, 0], ["V", "4k", 0, 0, 0.331], ["V", "4l", 0, 0.5, 0.1684], ["Zn", "2c", 0.5, 0, 0.5]], "relaxed_in": "r²SCAN", "starting_structure": "a guess, made by putting other elements into another crystal's structure, and relaxing or resizing it with learned potentials"}, "values": {"filled_shells": {"V 3d": {"electrons_per_atom": 4.0, "centre_eV": -1.38, "lower_mark_eV": -2.9, "upper_mark_eV": -0.3}, "Zn 3d": {"electrons_per_atom": 9.9, "centre_eV": -7.55, "lower_mark_eV": -8.1, "upper_mark_eV": -7.1}}, "states_at_the_fermi_level_per_eV_per_atom": 1.21, "mean_states_per_eV_per_atom_in_ranges_from_the_fermi_level": {"−1.5 to 0 eV": 1.5, "−0.3 to 0 eV": 1.52, "0 to 0.3 eV": 1.01, "0 to 1.5 eV": 0.71}, "shares_at_the_fermi_level_percent": {"V 3d": 86, "the rest": 14}, "states_at_the_fermi_level_per_eV_per_atom_of_its_element": {"V 3d": 1.25, "Zn 3d": 0.017}}, "ground_state": {"method": "r²SCAN", "program": "our DFT code", "energy_above_hull_meV_per_atom": 10, "magnetic_order": "none"}, "notes_on_the_results": {"notes": ["Within 1.5 eV of the Fermi level the density of states, per eV and atom and averaged over about 0.1 eV, is highest (1.61) at −0.20 eV. It stays above half of that from −1.63 to +0.58 eV, which reaches beyond those 1.5 eV. Within 1.5 eV of the Fermi level it is lowest (0.45) at +0.85 eV."]}, "run_times": {"this_property": ["Our DFT code, r²SCAN single point with density of states (6 atoms, 588 k-points, 3,645-point k-mesh for the density of states): 8 s on 16 vCPUs (AMD EPYC)."]}}